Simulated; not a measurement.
{"formula": "C12H13NO3", "space_group": "P2_1", "property": "effective masses", "method": {"name": "r²SCAN+rVV10 without spin–orbit coupling or phonons, as the bare bands' conductivity masses, averaged over each edge's carriers at 300 K", "program": "The DFT code and BoltzTraP2 26.3.1", "known_error": "We have no test on crystals of molecules or on bands as narrow as its electrons', whose masses depend strongly on the functional, and whose real carriers often hop as small polarons."}, "notes": ["A carrier's mass is the harmonic mean over directions.", "The distance to the next band is the least at one k-point, among the states within 0.1 eV of the edge.", "Values are capped at 50 mₑ. A heavier mass is only rough, and the interpolation's noise can make it far too light.", "Coordinates of k are in the reciprocal axes of the conventional cell.", "The remaining notes are on the crystal's structure and ground state.", "In a crystal of molecules, the gap in r²SCAN+rVV10 was typically 35 to 45% narrower than by G₀W₀ in our tests."], "caution": "Some of these results are doubtful; see the notes after them.", "structure": {"cell": {"a": 8.174, "b": 5.08, "c": 12.363, "beta": 99.88}, "sites": [["C", "2a", 0.0275, 0, 0.1281], ["C", "2a", 0.132, 0.7226, 0.6283], ["C", "2a", 0.1581, 0.6807, 0.5217], ["C", "2a", 0.1869, 0.8838, 0.104], ["C", "2a", 0.2034, 0.9383, 0.6878], ["C", "2a", 0.2542, 0.8565, 0.4727], ["C", "2a", 0.2786, 0.7986, 0.3587], ["C", "2a", 0.3, 0.1134, 0.6393], ["C", "2a", 0.3247, 0.0747, 0.532], ["C", "2a", 0.3454, 0.1619, 0.0149], ["C", "2a", 0.3446, 0.9568, 0.1872], ["C", "2a", 0.4104, 0.1969, 0.1353], ["H", "2a", -0.0112, 0.8942, 0.1961], ["H", "2a", 0.0711, 0.4768, 0.9425], ["H", "2a", 0.0405, 0.2091, 0.1488], ["H", "2a", 0.055, 0.5864, 0.6644], ["H", "2a", 0.1036, 0.5131, 0.475], ["H", "2a", 0.1747, 0.6713, 0.0938], ["H", "2a", 0.1853, 0.9708, 0.7717], ["H", "2a", 0.3048, 0.1918, 0.3231], ["H", "2a", 0.3547, 0.2827, 0.685], ["H", "2a", 0.3593, 0.3787, 0.1636], ["H", "2a", 0.4001, 0.2132, 0.4953], ["H", "2a", 0.4326, 0.7954, 0.1888], ["H", "2a", 0.455, 0.7138, 0.8502], ["O", "2a", 0.2207, 0.9843, 0.9997], ["O", "2a", 0.2646, 0.5722, 0.3204], ["O", "2a", 0.3875, 0.2726, 0.9379], ["N", "2a", 0.3164, 1.0029, 0.2979]], "relaxed_in": "r²SCAN+rVV10", "starting_structure": "a measured one from the Crystallography Open Database"}, "values": {"electron_mass_mₑ": 6.0, "electron_masses_by_direction_mₑ": {"along b": 2.3, "along a": 14, "normal to the ab plane": "over 50"}, "electron_density_of_states_mass_mₑ": 9.6, "effective_density_of_conduction_states_at_300_K_per_cm3": 7.5e+20, "conduction_bottom_at": "near k = (0, 0.43, 0.5)", "distance_to_the_next_conduction_band_eV": 0.0, "hole_mass_mₑ": 3.0, "hole_masses_by_direction_mₑ": {"along b": 0.99, "at 2° from a": "over 50", "at 2° from the normal to the ab plane": "over 50"}, "hole_density_of_states_mass_mₑ": 11, "effective_density_of_valence_states_at_300_K_per_cm3": 8.8e+20, "valence_top_at": "zone-boundary point k = (0.5, 0.5, 0)", "distance_to_the_next_valence_band_eV": 0.0}, "ground_state": {"method": "r²SCAN+rVV10", "program": "dft", "energy_above_hull_meV_per_atom": 158, "magnetic_order": "none"}, "notes_on_the_results": {"notes": ["Electrons, whose edge lies at a point near k = (0, 0.43, 0.5): 2.34 mₑ along b, 14.3 along a and 430 normal to the ab plane, with a harmonic mean of 6.00. Their density-of-states mass, with all bands and valleys, is 9.63 mₑ. At the edge's own wavevector, the next band lies 0.06 eV higher. Among the states within 0.1 eV of the edge, that vertical distance falls to zero.", "Holes, whose edge lies at the zone-boundary point k = (0.5, 0.5, 0): 0.99 mₑ along b, 530 at 2° from a and 1500 at 2° from the normal to the ab plane, with a harmonic mean of 2.98. Their density-of-states mass, with all bands and valleys, is 10.7 mₑ. Two bands meet at the edge, to within 5 meV.", "HSE06 puts the valence top at zone-boundary point k = (0, 0.5, 0.5), so the holes' masses may differ from these.", "The remaining notes are on the crystal's structure and ground state.", "Its volume ends 5% smaller than in the measured structure from which it began. The calculation leaves out thermal and zero-point expansion."]}, "run_times": {"this_property": ["r²SCAN+rVV10 single point with band energies, 6 runs (58 atoms, 18 k-points): from 5 s (bands at 2 k-points) to 2.6 min (bands at 258 k-points) on 16 vCPUs, summing to 6.5 min.", "BoltzTraP2, band interpolation and Boltzmann transport (58 atoms, 8 bands, 462 irreducible k-points): 6 s on 4 vCPUs (AMD EPYC).", "Together these used 1.7 vCPU-hours."]}}